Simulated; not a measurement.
{"formula": "In6WO12", "space_group": "R-3", "property": "point defect", "of": {"defect": "F on O's site", "site": ["O", "18f", 0.0167, 0.1766, 0.8813]}, "method": {"name": "HSE06 supercell at one k-point, with the atoms relaxed from where r²SCAN left them after a search in PBEsol, and corrected for its size, with r²SCAN's changes of energy in a larger supercell of 152 atoms", "program": "VASP 6.6.1, with our DFT code for the band gap and the permittivities, and pydefect 0.10.1 for the correction", "known_error": "Twenty donors' levels were 0.13 eV from measured ones on average, but the eight deeper than 0.1 eV were 0.3 off and the worst 1.2; those tests had no larger supercell and no relaxation in the hybrid."}, "notes": ["Only the nearest neighbours are listed, so longer bonds may be left out. An element's sites are numbered in the order in which the structure lists them.", "In such a compound of W, HSE06's gap may be too wide as well as too narrow, and the levels' depths err with it.", "The remaining notes are on the crystal's structure and ground state.", "The gap in r²SCAN is typically 20 to 30% too narrow, by our tests."], "caution": "Some of these results are doubtful; see the notes after them.", "values": {"host_band_gap_eV": 3.76, "stable_charges": [1, 0], "further_charges_may_be_stable": true, "transition_levels": [{"charges": "+1/0", "above_valence_band_eV": 3.7, "below_conduction_band_eV": 0.06}]}, "structure": {"cell": {"a": 9.517, "c": 8.951}, "sites": [["In", "18f", 0.0331, 0.2492, 0.6442], ["W", "3a", 0, 0, 0], ["O", "18f", 0.0167, 0.1766, 0.8813], ["O", "18f", 0.0193, 0.2186, 0.3945]], "relaxed_in": "r²SCAN", "starting_structure": "a measured one from the Crystallography Open Database"}, "ground_state": {"method": "r²SCAN", "program": "our DFT code", "energy_above_hull_meV_per_atom": 7, "magnetic_order": "none"}, "notes_on_the_results": {"notes": ["Charges from +1 to −1 were calculated, in a supercell of 76 atoms whose images lie 9.5 Å apart. There, at one mean-value k-point, away from Γ, VASP relaxed 27 defect structures with PBEsol, and then, with r²SCAN, the best at each charge that the defect held. A relaxation stops, often at its first step in the second functional, once it is predicted to gain under 4 meV more in the first or 8 meV in the second, and that gain is counted. One that runs out of steps may have up to 50 meV left. The size correction (after Kumagai and Oba) uses a static permittivity of 18 to 45 by axis. Each of two sites of O had its own search through the charges. The numbers here are for the site O1, on which the defect costs least in r²SCAN, to within 0.05 eV, at a charge of 0.", "VASP then relaxed the perfect cell and two of the defect's structures in HSE06, on the same lattice. The perfect cell's atoms moved by up to 0.02 Å, which gained 0.05 eV, and the defect's structures were given the same moves beforehand. The valence-band top is the perfect cell's highest level, moved by r²SCAN's step from its k-point to the true top. The gap of 3.76 eV is HSE06's by our DFT code on r²SCAN's structure, plus the 0.06 eV by which relaxing widened it at the cell's k-point. These values leave out spin–orbit coupling, which hardly changes the ground state's gap.", "With r²SCAN, VASP also relaxed the states that are stable or nearly so in a larger supercell, of 152 atoms whose images lie 12.5 Å apart, and corrected them likewise. That changed their energies by +0.04 eV at +1 and −0.04 eV at 0. HSE06 wasn't run in that cell, and its energies at those charges are given the same changes.", "As the Fermi level rises through the gap, the defect's charge goes from +1 to 0. (+1/0) lies 3.70 eV above the valence-band top and 0.06 eV below the conduction-band bottom. No negative state was found to be stable in the gap (but no starting structure put a second electron into the first one's distortion).", "Counting from the valence-band top, the study from r²SCAN's energies, in HSE06's gap of 3.70 eV on r²SCAN's structure, has (+1/0) at 3.49 eV. That study's energy at a charge of 0 isn't plain r²SCAN's, whose self-interaction tends to spread a carrier. The trapped electron's energy is taken from its orbital, as calculated in the same structure without that carrier.", "At a charge of +1, it has 1 W at 2.16 Å, 2 In at 2.26 to 2.40 Å and 2 O at 2.62 Å, where O had 1 W at 1.92 Å, 2 In at 2.22 to 2.30 Å and 2 O at 2.66 Å. At a charge of 0, with one unpaired electron and 83% of the atoms' spin on one W, it has 1 W at 2.14 Å, 2 In at 2.25 to 2.40 Å and 1 O at 2.61 Å, where O had 1 W at 1.92 Å, 2 In at 2.22 to 2.30 Å and 1 O at 2.66 Å.", "The defect's own relaxation in HSE06 gained 0.01 eV at +1 and 0.02 eV at 0.", "At a charge of −1 the extra electrons spread widely from each of the search's usual starting structures that settled in PBEsol, whose conduction band lies too low. So four distorted starting structures were relaxed again at a k-point where that band lies 0.07 eV higher. None gave a settled structure with those electrons localised in the gap. A DX centre isn't ruled out.", "The levels on the other site are only for information, and are from r²SCAN's energies in the first supercell, counted from HSE06's valence-band top. On O2 it costs 0.33 eV more in mid-gap, and has (+1/0) at 3.48 eV."]}, "run_times": {"this_property": ["Our DFT code, r²SCAN single point (19 atoms, 54 k-points): 5 s on 4 vCPUs (Intel Xeon 6975P-C).", "Our DFT code, HSE06 single point with band energies (19 atoms, 54 k-points, bands at 2 k-points): 58 s on 16 vCPUs (AMD EPYC).", "Our DFT code, r²SCAN single point with band energies (19 atoms, 100 k-points, bands at 4 k-points): 14 s on 4 vCPUs (Intel Xeon Platinum 8488C).", "Our DFT code, r²SCAN DFPT Γ-point phonons, permittivity and Born charges with their ground state (19 atoms, 81 k-points, further k-points of its own for the field's response): 52 s on 16 vCPUs (AMD EPYC).", "pydefect, finite-size charge corrections, 43 runs: 2 to 5 s each on 4 vCPUs, summing to 1.8 min.", "Its runs, timed or not, include those on the perfect crystal, and the semilocal search for the defect's structures."]}}